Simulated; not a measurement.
{"subject": "A step of wet etching: the Si–Si bond of SiH₂(SiH₃)–SiH₃, attacked in water by NH₂O⁻, with 3 further water molecules", "context": "The cluster is a free molecule that stands for one site of silicon, with no lattice to hold it. The etchant is met in alkalis with hydroxylamine. Clusters and etchants are crossed systematically, so this needn't be a workable etch, and one step's rate isn't a film's etch rate.", "cluster_smiles": "[SiH3][SiH2:1][SiH3:2]", "etchant_smiles": "[O-:3]N", "numbered_atoms": "1 is the centre, 2 leaves it, and 3 or an atom like it attacks. Protons on N, O, S and halogens are free to move, so the names are of the starting forms.", "total_charge": -1, "method": {"search": "A learned potential (OrbMol-v2), with a correction for the solvent that we fitted to DFT, searched at random for the complexes, intermediates and saddles, with protons passing directly or by way of the other molecules. It kept only paths on which the named etchant breaks the named bond, though a water may bind the centre too, and which leave the cluster's other bonds whole. So an attack by another of the molecules, on another bond or on a capping group may be faster. Most of that search ran on a quicker network that we taught to copy the potential, which then refined the lowest. All structures are closed shells, so no path by way of radicals, or of the solid's own electrons and holes, was searched.", "structures_and_vibrations": "B3LYP-D4 in PySCF, in a C-PCM continuum of water with SMD's radii (but at least 2 Å for metals), then converged the lowest candidates, followed each saddle downhill to both its ends by relaxations in short steps, and gave the vibrations, by differences of its forces. Its basis is def2-SVP on H to F, and def2-TZVP on heavier atoms without the main groups' f functions, with diffuse functions on N, chalcogens and halogens. Every structure, vibration and energy here is from DFT or beyond. ", "energies": "Final energies are single points by PySCF, in the def2-TZVPD basis with density fitting, in SMD's continuum of water at 25 °C, with SMD18's radii for Br and I and at least 2 Å for each metal. Elements past Kr have def2's scalar-relativistic core potentials, and there is no other relativity, no spin–orbit coupling and no counterpoise correction. The second continuum is C-PCM, with 1.2 times the van der Waals radii (1.32 Å for H, and at least 2.4 Å for metals) and no surface tensions. The values in a vacuum are on the same structures. There most ions with two or more negative charges don't bind their last electrons, which only the basis holds in. CCSD(T) is a composite estimate of its basis limit in a vacuum, with ωB97M-V's solvation energy added: Hartree–Fock in quadruple zeta, MP2's correlation extrapolated from triple and quadruple zeta (both by PySCF), and Psi4's DLPNO-CCSD(T) less its local MP2 in triple zeta, with its normal cut-offs, but for a tight one on pairs and looser ones on triples. The bases are jun-cc-pV(n+d)Z for H, B to F and Al to Cl, cc-pwCVnZ for the d block, and aug-cc-pwCVnZ less its highest diffuse shell for the heavier p block, with core potentials from Cu on. The d block's outer cores and the heavier p block's d shells are correlated, and other cores are frozen. On 14 small reactions of ours, the local approximation was 0.014 eV (0.6% of their mean size) from canonical CCSD(T) on average, and at most 0.04 eV (3%), and bound every complex a little too weakly.", "charges_and_bond_orders": "Charges, Wiberg's bond orders (both in intrinsic atomic orbitals) and frontier levels are ωB97M-V's in SMD. Atoms are numbered by their lines in that point's own structure, and angles are in degrees.", "free_energies": "A free energy adds to each method's energy the zero-point and thermal terms of a rigid rotor and harmonic oscillator, with Grimme's free-rotor entropy for soft modes, at 1 mol/L. Each state is the lowest arrangement that was found for it, with no symmetry number or entropy of conformers, so values are for one bond. Changes of conformer and of hydrogen bonds, the moves of protons away from an intermediate's centre or within the reactants' and products' complexes, and a metal's uptake of water are all taken to be fast.", "barriers_and_rates": "The barrier is the largest rise in free energy along the path, from the separate reactants, their complex, or any intermediate that is reached before that rise's top. B3LYP-D4, with estimated thermal terms, judges which minima off the path are so reached. But where such a minimum seemed deep enough to raise the barrier, and its way in lay within about 30 kJ/mol of that top, ωB97M-V at 25 °C settles it for all methods. Every method's barrier is along the path that is lowest by ωB97M-V, which needn't be its own lowest. Rates are Eyring's, with no tunnelling or recrossing. The continuum is that of pure water at 25 °C at every temperature, which is a rough stand-in for a hot or concentrated bath, and its own entropy is counted in the energy. Bringing molecules together costs a gas's entropy here, so a barrier from the separate reactants probably grows too fast with temperature, by roughly 15 kJ/mol in 100 K, and these rates give no reliable activation energy."}, "known_errors": "These calculations missed their check against measurements, in every method. On 31 measured rates of molecules in water, ωB97M-V's barriers are 13 kJ/mol (17%) off on average, which is over a hundredfold in rate. It orders 49 of 53 clearly different pairs of molecules' rates rightly, but its differences are about as far off as the measured ones are large. Against 19 etch rates of Si, Ge and their compounds, each taken as one site's barrier, it's 27 kJ/mol (30%) off, and orders only 16 of 21 clear pairs rightly, so it doesn't predict selectivities. Its 22 activation energies are 30 kJ/mol (51%) too low on average. No molecule tested an oxidation, fluoride's attack on Si, or any bond of Si or Ge but Si–O, and nothing tested HfO₂, ZrO₂, a low-k film or any III–V compound but AlN. For Si–Si and Si–H bonds, ωB97M-V's barriers are 4 kJ/mol (5%) off on average against five etch rates of silicon, in baths with no oxidant. In our own tests, three new searches in place of the one, with an earlier and less thorough way of following them up, moved 102 barriers by 4 kJ/mol (6%) on average, 13 of them by over 10, and by at most 26. Converging and vibrating the structures again in a triple-zeta basis on every atom moved 21 smaller cases' barriers by 1.2 kJ/mol (1.4%) on average, and by at most 4. The forces leave out the grid's response. Adding it, on a finer grid, moved 34 structures' free energies by 0.3 kJ/mol on average (0.4% of a typical barrier), and by at most 3.", "separate_reactants": {"about": "The zero of every level is the cluster alone at 1 mol/L, and the etchant together with its waters at 1 mol/L, each in the continuum. The etchant's waters are arranged as in a further search, for forms with fewer hydrogen bonds, whose softer vibrations lower the free energy. ", "cluster": {"centre": "Si2", "centre's_charge": 0.2, "centre's_neighbours": [{"atoms": "Si2–Si3", "group": "SiH₃, which leaves", "length_ang": 2.348, "bond_order": 1.01, "charge": 0.4}, {"atoms": "Si2–Si1", "group": "SiH₃", "length_ang": 2.347, "bond_order": 1.01, "charge": 0.4, "angle_from_the_leaving_atom": 111}, {"atoms": "Si2–H7", "group": "H", "length_ang": 1.489, "bond_order": 0.96, "charge": -0.11, "angle_from_the_leaving_atom": 110}, {"atoms": "Si2–H8", "group": "H", "length_ang": 1.489, "bond_order": 0.96, "charge": -0.11, "angle_from_the_leaving_atom": 110}], "highest_filled_eV": -9.796, "lowest_empty_eV": 1.121}, "etchant_with_its_waters": {"molecules": "H₂NO⁻ + 3 H₂O", "highest_filled_eV": -8.154, "imaginary_modes_counted_as_real_per_cm": ["20i"]}}, "mechanism": "associative: the centre takes a new group, and the bond breaks afterwards", "lowest_path_found": [{"point": "the reactants' complex", "molecules": "Si₃H₈ + H₂NO⁻ + 3 H₂O", "free_energy_at_25_C_kJ_per_mol": {"ωB97M-V": 28.6, "PBE0-D3(BJ)": 32.6, "r²SCAN-D4": 28.2, "LC-ωPBE-D3(BJ)": 34.4, "CCSD(T)": 35.2, "ωB97M-V in C-PCM": 31.7}, "energy_without_thermal_terms_by_ωB97M-V_kJ_per_mol": -39.2, "centre": "Si2", "centre's_charge": 0.25, "centre's_neighbours": [{"atoms": "Si2–Si3", "group": "SiH₃, which leaves", "length_ang": 2.339, "bond_order": 1.0, "charge": 0.39}, {"atoms": "Si2–Si1", "group": "SiH₃", "length_ang": 2.332, "bond_order": 1.0, "charge": 0.4, "angle_from_the_leaving_atom": 113}, {"atoms": "Si2–H12", "group": "H", "length_ang": 1.511, "bond_order": 0.89, "charge": -0.18, "angle_from_the_leaving_atom": 105}, {"atoms": "Si2–H13", "group": "H", "length_ang": 1.488, "bond_order": 0.95, "charge": -0.13, "angle_from_the_leaving_atom": 115}]}, {"point": "saddle 1", "what": "Between the two ends of its descents, Si2–O4 forms.", "unstable_mode_per_cm": "44i", "that_mode_mostly_changes": ["Si2–O4"], "free_energy_at_25_C_kJ_per_mol": {"ωB97M-V": 31.0, "PBE0-D3(BJ)": 35.3, "r²SCAN-D4": 30.9, "LC-ωPBE-D3(BJ)": 37.6, "CCSD(T)": 37.4, "ωB97M-V in C-PCM": 33.0}, "energy_without_thermal_terms_by_ωB97M-V_kJ_per_mol": -39.4, "centre": "Si2", "centre's_charge": 0.26, "centre's_neighbours": [{"atoms": "Si2–Si3", "group": "SiH₃, which leaves", "length_ang": 2.341, "bond_order": 0.99, "charge": 0.38}, {"atoms": "Si2–Si1", "group": "SiH₃", "length_ang": 2.334, "bond_order": 1.0, "charge": 0.39, "angle_from_the_leaving_atom": 114}, {"atoms": "Si2–O4", "group": "O(N)", "length_ang": 2.406, "bond_order": 0.13, "charge": -0.65, "hydrogen_bonds_accepted": 2, "angle_from_the_leaving_atom": 79}, {"atoms": "Si2–H12", "group": "H", "length_ang": 1.52, "bond_order": 0.87, "charge": -0.21, "angle_from_the_leaving_atom": 102}, {"atoms": "Si2–H13", "group": "H", "length_ang": 1.489, "bond_order": 0.94, "charge": -0.14, "angle_from_the_leaving_atom": 117}], "other_imaginary_modes_counted_as_real_per_cm": ["26i"]}, {"point": "intermediate 1", "what": "an adduct", "molecules": "Si₃H₁₀NO⁻ + 3 H₂O", "free_energy_at_25_C_kJ_per_mol": {"ωB97M-V": 15.2, "PBE0-D3(BJ)": 19.5, "r²SCAN-D4": 16.9, "LC-ωPBE-D3(BJ)": 23.5, "CCSD(T)": 21.8, "ωB97M-V in C-PCM": 15.3}, "energy_without_thermal_terms_by_ωB97M-V_kJ_per_mol": -53.4, "centre": "Si2", "centre's_charge": 0.37, "centre's_neighbours": [{"atoms": "Si2–Si3", "group": "SiH₃, which leaves", "length_ang": 2.35, "bond_order": 0.97, "charge": 0.33}, {"atoms": "Si2–Si1", "group": "SiH₃", "length_ang": 2.353, "bond_order": 0.95, "charge": 0.34, "angle_from_the_leaving_atom": 117}, {"atoms": "Si2–O4", "group": "O(N)", "length_ang": 1.941, "bond_order": 0.33, "charge": -0.62, "hydrogen_bonds_accepted": 2, "angle_from_the_leaving_atom": 94}, {"atoms": "Si2–H12", "group": "H", "length_ang": 1.575, "bond_order": 0.75, "charge": -0.28, "angle_from_the_leaving_atom": 89}, {"atoms": "Si2–H13", "group": "H", "length_ang": 1.502, "bond_order": 0.9, "charge": -0.17, "angle_from_the_leaving_atom": 118}]}, {"point": "saddle 2", "what": "Between the two ends of its descents, Si2–Si3 breaks.", "unstable_mode_per_cm": "98i", "that_mode_mostly_changes": ["Si2–Si3"], "free_energy_at_25_C_kJ_per_mol": {"ωB97M-V": 45.1, "PBE0-D3(BJ)": 59.2, "r²SCAN-D4": 62.0, "LC-ωPBE-D3(BJ)": 65.9, "CCSD(T)": 56.1, "ωB97M-V in C-PCM": 45.0}, "energy_without_thermal_terms_by_ωB97M-V_kJ_per_mol": -14.4, "centre": "Si2", "centre's_charge": 0.8, "centre's_neighbours": [{"atoms": "Si2–Si3", "group": "SiH₃, which leaves", "length_ang": 3.601, "bond_order": 0.05, "charge": -0.29}, {"atoms": "Si2–Si1", "group": "SiH₃", "length_ang": 2.35, "bond_order": 0.97, "charge": 0.33, "angle_from_the_leaving_atom": 71}, {"atoms": "Si2–O4", "group": "O(N)", "length_ang": 1.708, "bond_order": 0.65, "charge": -0.62, "hydrogen_bonds_accepted": 1, "angle_from_the_leaving_atom": 171}, {"atoms": "Si2–H12", "group": "H", "length_ang": 1.48, "bond_order": 0.94, "charge": -0.14, "angle_from_the_leaving_atom": 88}, {"atoms": "Si2–H13", "group": "H", "length_ang": 1.478, "bond_order": 0.92, "charge": -0.15, "angle_from_the_leaving_atom": 67}]}, {"point": "intermediate 2", "what": "an intermediate with the bond broken and a new group on the centre", "molecules": "Si₂H₇NO + SiH₃⁻ + 3 H₂O", "free_energy_at_25_C_kJ_per_mol": {"ωB97M-V": 43.9, "PBE0-D3(BJ)": 57.4, "r²SCAN-D4": 60.0, "LC-ωPBE-D3(BJ)": 65.7, "CCSD(T)": 57.0, "ωB97M-V in C-PCM": 39.6}, "energy_without_thermal_terms_by_ωB97M-V_kJ_per_mol": -17.4, "centre": "Si2", "centre's_charge": 0.81, "centre's_neighbours": [{"atoms": "Si2–Si3", "group": "SiH₃, which leaves", "length_ang": 3.65, "bond_order": 0.04, "charge": -0.28}, {"atoms": "Si2–Si1", "group": "SiH₃", "length_ang": 2.351, "bond_order": 0.97, "charge": 0.33, "angle_from_the_leaving_atom": 79}, {"atoms": "Si2–O4", "group": "O(N)", "length_ang": 1.7, "bond_order": 0.67, "charge": -0.65, "hydrogen_bonds_accepted": 0, "angle_from_the_leaving_atom": 162}, {"atoms": "Si2–H12", "group": "H", "length_ang": 1.481, "bond_order": 0.91, "charge": -0.16, "angle_from_the_leaving_atom": 55}, {"atoms": "Si2–H13", "group": "H", "length_ang": 1.481, "bond_order": 0.93, "charge": -0.14, "angle_from_the_leaving_atom": 90}], "imaginary_modes_counted_as_real_per_cm": ["20i"]}, {"point": "saddle 3", "what": "Between the two ends of its descents, H20 moves from O6 to Si3.", "unstable_mode_per_cm": "1339i", "that_mode_mostly_changes": ["O6–H20", "Si3–H20"], "free_energy_at_25_C_kJ_per_mol": {"ωB97M-V": 70.7, "PBE0-D3(BJ)": 79.6, "r²SCAN-D4": 71.3, "LC-ωPBE-D3(BJ)": 89.4, "CCSD(T)": 82.2, "ωB97M-V in C-PCM": 65.6}, "energy_without_thermal_terms_by_ωB97M-V_kJ_per_mol": 18.9, "centre": "Si2", "centre's_charge": 0.84, "centre's_neighbours": [{"atoms": "Si2–Si3", "group": "SiH₃, which leaves", "length_ang": 4.447, "bond_order": 0, "charge": 0.04}, {"atoms": "Si2–Si1", "group": "SiH₃", "length_ang": 2.351, "bond_order": 0.97, "charge": 0.34, "angle_from_the_leaving_atom": 65}, {"atoms": "Si2–O4", "group": "O(N)", "length_ang": 1.685, "bond_order": 0.69, "charge": -0.64, "hydrogen_bonds_accepted": 1, "angle_from_the_leaving_atom": 82}, {"atoms": "Si2–H12", "group": "H", "length_ang": 1.482, "bond_order": 0.93, "charge": -0.15, "angle_from_the_leaving_atom": 66}, {"atoms": "Si2–H13", "group": "H", "length_ang": 1.488, "bond_order": 0.91, "charge": -0.16, "angle_from_the_leaving_atom": 168}], "other_changing_bonds": [{"atoms": "Si3–H20", "length_ang": 1.8, "bond_order": 0.61}, {"atoms": "O6–H20", "length_ang": 1.299, "bond_order": 0.35}]}, {"point": "the products' complex", "molecules": "Si₂H₈NO₂⁻ + SiH₄ + 2 H₂O", "free_energy_at_25_C_kJ_per_mol": {"ωB97M-V": -58.5, "PBE0-D3(BJ)": -30.6, "r²SCAN-D4": -42.7, "LC-ωPBE-D3(BJ)": -40.1, "CCSD(T)": -46.7, "ωB97M-V in C-PCM": -58.6}, "energy_without_thermal_terms_by_ωB97M-V_kJ_per_mol": -127.0, "centre": "Si2", "centre's_charge": 0.9, "centre's_neighbours": [{"atoms": "Si2–Si3", "group": "SiH₄, which leaves", "length_ang": 4.302, "bond_order": 0, "charge": 0.58}, {"atoms": "Si2–Si1", "group": "SiH₃", "length_ang": 2.368, "bond_order": 0.92, "charge": 0.25}, {"atoms": "Si2–O4", "group": "O(N)", "length_ang": 1.872, "bond_order": 0.46, "charge": -0.61, "hydrogen_bonds_accepted": 1}, {"atoms": "Si2–O6", "group": "OH", "length_ang": 1.796, "bond_order": 0.53, "charge": -0.98, "hydrogen_bonds_accepted": 0}, {"atoms": "Si2–H12", "group": "H", "length_ang": 1.507, "bond_order": 0.86, "charge": -0.23}, {"atoms": "Si2–H13", "group": "H", "length_ang": 1.494, "bond_order": 0.87, "charge": -0.21}]}], "barrier": {"at_25_C_kJ_per_mol": {"ωB97M-V": 70.7, "PBE0-D3(BJ)": 79.6, "r²SCAN-D4": 71.3, "LC-ωPBE-D3(BJ)": 89.4, "CCSD(T)": 82.2, "ωB97M-V in C-PCM": 65.6}, "range_over_the_methods_kJ_per_mol": 23.8, "that_range_as_percent_of_ωB97M-V's_barrier": 34, "by_ωB97M-V_it_runs": "from the separate reactants to saddle 3", "its_parts_by_ωB97M-V_kJ_per_mol": {"energy_in_a_vacuum": -41.7, "the_continuum": 60.6, "zero_point_energy": -3.7, "thermal_enthalpy": -1.7, "minus_T_times_entropy": 57.2}, "the_same_rise_by_the_structures'_B3LYP-D4_kJ_per_mol": 82.1}, "rates": [{"celsius": 25, "barrier_by_ωB97M-V_kJ_per_mol": 70.7, "log10_of_the_rate_per_second_with_1_mol_per_L_of_etchant": {"ωB97M-V": 0.4, "PBE0-D3(BJ)": -1.1, "r²SCAN-D4": 0.3, "LC-ωPBE-D3(BJ)": -2.9, "CCSD(T)": -1.6, "ωB97M-V in C-PCM": 1.3}, "log10_of_the_dilute_rate_constant_from_the_separate_reactants_by_ωB97M-V_L_per_mol_s": 0.4}, {"celsius": 80, "barrier_by_ωB97M-V_kJ_per_mol": 81.0, "log10_of_the_rate_per_second_with_1_mol_per_L_of_etchant": {"ωB97M-V": 0.9, "PBE0-D3(BJ)": -0.4, "r²SCAN-D4": 0.8, "LC-ωPBE-D3(BJ)": -1.9, "CCSD(T)": -0.8, "ωB97M-V in C-PCM": 1.6}}], "another_path": {"mechanism": "associative: the centre takes a new group, and the bond breaks afterwards", "points": ["the reactants' complex", "saddle 1", "intermediate 1", {"point": "saddle 4", "what": "Between the two ends of its descents, Si2–Si3 breaks and H19 moves from O6 to Si3.", "unstable_mode_per_cm": "1487i", "that_mode_mostly_changes": ["O6–H19", "Si3–H19"], "free_energy_at_25_C_kJ_per_mol": {"ωB97M-V": 77.2, "PBE0-D3(BJ)": 85.4, "r²SCAN-D4": 75.7, "LC-ωPBE-D3(BJ)": 92.2, "CCSD(T)": 90.1, "ωB97M-V in C-PCM": 76.2}, "energy_without_thermal_terms_by_ωB97M-V_kJ_per_mol": 27.6, "centre": "Si2", "centre's_charge": 0.82, "centre's_neighbours": [{"atoms": "Si2–Si3", "group": "SiH₄, which leaves", "length_ang": 3.714, "bond_order": 0, "charge": 0.08}, {"atoms": "Si2–Si1", "group": "SiH₃", "length_ang": 2.358, "bond_order": 0.97, "charge": 0.33, "angle_from_the_leaving_atom": 81}, {"atoms": "Si2–O4", "group": "O(N)", "length_ang": 1.692, "bond_order": 0.69, "charge": -0.65, "hydrogen_bonds_accepted": 0, "angle_from_the_leaving_atom": 163}, {"atoms": "Si2–H12", "group": "H", "length_ang": 1.481, "bond_order": 0.91, "charge": -0.16, "angle_from_the_leaving_atom": 78}, {"atoms": "Si2–H13", "group": "H", "length_ang": 1.481, "bond_order": 0.93, "charge": -0.14, "angle_from_the_leaving_atom": 61}], "other_changing_bonds": [{"atoms": "Si3–H19", "length_ang": 1.769, "bond_order": 0.65}, {"atoms": "O6–H19", "length_ang": 1.344, "bond_order": 0.31}]}, "the products' complex"], "barrier_at_25_C_kJ_per_mol": {"ωB97M-V": 77.2, "PBE0-D3(BJ)": 85.4, "r²SCAN-D4": 75.7, "LC-ωPBE-D3(BJ)": 92.2, "CCSD(T)": 90.1, "ωB97M-V in C-PCM": 76.2}}, "net_reaction": {"about": "That bond's reaction with the neutral reagent, between separate molecules in the continuum with no explicit water, each at 1 mol/L but for water, which is pure. Against eight measured equilibria, ωB97M-V's net reactions are 28 kJ/mol (109%) too favourable for the four in which HF replaces a borate's OH, and 6 (47%) off on average for the rest.", "smiles": "NO + [SiH3][SiH2][SiH3] >> NO[SiH2][SiH3] + [SiH4]", "free_energy_at_25_C_kJ_per_mol": {"ωB97M-V": -64.1, "PBE0-D3(BJ)": -41.4, "r²SCAN-D4": -55.9, "LC-ωPBE-D3(BJ)": -48.2, "CCSD(T)": -59.5, "ωB97M-V in C-PCM": -65.2}, "energy_without_thermal_terms_by_ωB97M-V_kJ_per_mol": -59.9}, "starts_in_the_search": 8705, "series": ["Si–SiH₃, with H or SiH₃ on the centre, in which what changes is the number of SiH₃ groups on the centre", "Si(SiH₃)–SiH₃, with H or OH on the centre, in which what changes is the number of OH groups on the centre", "Si(SiH₃)–SiH₃, with H or F on the centre, in which what changes is the number of F groups on the centre", "MH₂ with two M′H₃ groups, one of which leaves, in which what changes is the elements M and M′", "SiH₂(SiH₃)–SiH₃ with each etchant"], "structures_ang": {"the separate cluster": ["Si 0.111 -1.782 0.814", "Si -0.860 0.305 0.353", "Si 0.521 1.559 -1.073", "H 0.327 -2.533 -0.451", "H 1.427 -1.596 1.481", "H -0.759 -2.597 1.703", "H -2.189 0.105 -0.289", "H -1.071 1.049 1.626", "H -0.070 2.893 -1.359", "H 0.709 0.839 -2.360", "H 1.854 1.757 -0.445"], "the reactants' complex": ["Si 1.032 1.439 -2.011", "Si 2.161 0.855 -0.056", "Si 2.375 -1.459 0.203", "O -0.257 0.093 0.212", "N -1.032 1.107 0.843", "O -1.870 -1.055 -1.484", "O -3.275 -0.062 1.844", "O -0.933 -1.884 1.851", "H 0.627 0.225 -2.768", "H 1.869 2.249 -2.949", "H -0.183 2.254 -1.740", "H 3.578 1.362 -0.196", "H 1.690 1.577 1.157", "H 3.732 -1.934 -0.197", "H 2.177 -1.873 1.619", "H 1.394 -2.200 -0.631", "H -1.169 1.861 0.159", "H -0.445 1.527 1.575", "H -1.223 -0.598 -0.848", "H -1.535 -0.848 -2.368", "H -3.809 -0.316 1.077", "H -2.476 0.428 1.453", "H -0.593 -1.181 1.217", "H -1.835 -1.567 2.038"], "saddle 1": ["Si 2.122 -0.285 1.820", "Si -0.143 0.085 2.249", "Si -0.918 2.165 1.507", "O -0.054 -0.219 -0.136", "N -0.225 -1.580 -0.512", "O -0.870 -1.598 -3.159", "O -1.853 0.810 -1.824", "O 1.706 0.745 -1.825", "H 2.346 -1.502 0.993", "H 2.707 0.876 1.096", "H 2.945 -0.464 3.055", "H -0.226 0.229 3.760", "H -1.044 -1.082 2.045", "H -0.870 3.189 2.591", "H -2.335 2.092 1.052", "H -0.111 2.696 0.376", "H -0.957 -1.972 0.096", "H 0.630 -2.084 -0.245", "H -1.513 -2.305 -3.313", "H -0.624 -1.676 -2.178", "H -1.744 0.128 -2.513", "H -1.203 0.501 -1.126", "H 1.203 0.867 -2.643", "H 1.031 0.381 -1.166"], "intermediate 1": ["Si 2.548 0.866 -0.519", "Si 0.338 1.306 -1.199", "Si -0.591 -0.111 -2.827", "O -0.290 0.226 0.286", "N -1.691 0.248 0.542", "O -2.028 -0.969 2.992", "O 0.594 0.293 2.872", "O 0.399 -2.380 0.255", "H 2.785 -0.123 0.572", "H 3.213 2.132 -0.087", "H 3.316 0.387 -1.706", "H 0.923 2.210 -2.348", "H -0.520 2.413 -0.656", "H -1.433 -1.240 -2.329", "H -1.432 0.636 -3.808", "H 0.514 -0.729 -3.620", "H -2.161 -0.189 -0.261", "H -1.984 1.234 0.533", "H -1.971 -0.562 2.075", "H -1.909 -1.920 2.849", "H 0.392 0.333 1.904", "H -0.197 -0.161 3.219", "H 1.021 -2.488 0.989", "H 0.164 -1.414 0.271"], "saddle 2": ["Si 1.319 -0.936 0.116", "Si -0.997 -0.602 -0.108", "Si -0.110 -0.193 3.359", "O -1.339 -0.540 -1.780", "N -0.703 0.593 -2.404", "O -0.746 -2.852 -3.234", "O 0.393 2.915 -1.033", "O 0.739 2.640 1.738", "H 1.652 -1.849 1.238", "H 2.088 0.324 0.247", "H 1.767 -1.606 -1.143", "H -1.782 -1.790 0.298", "H -1.538 0.635 0.493", "H -0.982 -1.294 2.752", "H -1.047 0.132 4.523", "H 0.829 -1.125 4.122", "H -1.442 1.023 -2.970", "H -0.035 0.193 -3.072", "H -0.993 -2.051 -2.723", "H 0.194 -2.980 -3.036", "H 0.036 2.084 -1.419", "H 0.494 2.742 -0.071", "H 0.524 1.762 2.177", "H 1.680 2.775 1.931"], "intermediate 2": ["Si -1.213 -1.395 0.150", "Si 1.117 -1.529 -0.132", "Si 0.902 -0.157 3.243", "O 1.467 -1.708 -1.787", "N 1.053 -0.552 -2.539", "O -2.767 1.767 -2.002", "O -0.089 1.855 -1.481", "O 0.321 2.453 1.209", "H -1.644 -0.129 0.792", "H -1.695 -2.534 0.975", "H -1.883 -1.490 -1.178", "H 1.849 -0.330 0.337", "H 1.695 -2.775 0.422", "H 2.320 -0.605 3.604", "H 0.595 -1.365 2.336", "H 0.220 -0.730 4.488", "H 0.390 -0.908 -3.235", "H 1.887 -0.268 -3.064", "H -3.145 1.052 -1.471", "H -1.802 1.764 -1.778", "H 0.339 1.008 -1.755", "H 0.102 1.977 -0.521", "H -0.494 2.882 1.514", "H 0.475 1.718 1.876"], "saddle 3": ["Si 1.808 -1.521 -1.218", "Si 0.172 -0.313 -2.398", "Si 1.835 1.746 1.175", "O -1.254 -0.234 -1.506", "N -1.659 -1.578 -1.137", "O -1.025 1.119 2.189", "O -2.476 1.784 0.014", "O -1.128 -1.512 1.855", "H 1.595 -1.389 0.246", "H 1.739 -2.964 -1.575", "H 3.170 -1.029 -1.557", "H 0.522 1.110 -2.618", "H -0.103 -0.957 -3.711", "H 2.341 3.164 1.325", "H 2.059 1.502 -0.299", "H 2.970 0.955 1.785", "H -2.644 -1.630 -1.412", "H -1.633 -1.578 -0.106", "H -1.099 1.497 3.080", "H 0.180 1.401 1.797", "H -2.084 1.121 -0.591", "H -2.001 1.612 0.870", "H -1.086 -0.525 2.034", "H -0.201 -1.779 1.759"], "the products' complex": ["Si -1.504 -1.762 1.461", "Si -1.955 -0.139 -0.204", "Si 2.015 -1.711 -0.731", "O -0.183 0.457 -0.288", "N 0.311 1.170 0.832", "O -3.666 -0.658 -0.375", "O 2.551 2.465 -0.080", "O 0.720 1.995 -2.301", "H -1.582 -3.138 0.885", "H -0.180 -1.682 2.148", "H -2.531 -1.735 2.549", "H -2.323 1.225 0.321", "H -1.733 -0.483 -1.641", "H 0.705 -2.400 -0.774", "H 2.142 -0.749 -1.848", "H 3.078 -2.742 -0.892", "H 0.461 0.494 1.591", "H 1.473 2.355 -1.794", "H -4.209 -0.461 0.403", "H 1.747 2.017 0.331", "H 2.570 3.351 0.311", "H -0.441 1.794 1.157", "H 2.226 -1.045 0.573", "H 0.308 1.381 -1.635"], "saddle 4": ["Si -0.172 0.719 1.929", "Si -0.710 1.231 -0.309", "Si 2.991 1.443 -0.531", "O -2.358 1.594 -0.430", "N -3.190 0.467 -0.089", "O 2.149 -1.543 -0.382", "O -0.050 -2.850 -0.920", "O -2.152 -2.110 0.732", "H -1.433 0.568 2.705", "H 0.617 -0.529 2.057", "H 0.601 1.835 2.534", "H -0.400 0.128 -1.248", "H -0.081 2.491 -0.769", "H 2.588 2.447 0.518", "H 2.717 2.186 -1.815", "H 4.498 1.488 -0.451", "H -3.803 0.808 0.659", "H -3.794 0.332 -0.906", "H 2.416 -0.226 -0.433", "H 2.915 -1.934 -0.830", "H 0.807 -2.333 -0.741", "H -2.473 -1.231 0.426", "H -0.282 -2.641 -1.837", "H -1.403 -2.338 0.132"]}, "run_times": ["search by a learned potential (OrbMol-v2) plus a model of solvation (24 atoms): 691 s on 32 vCPUs (AMD EPYC).", "convergence of saddles, with the descents to their ends, by B3LYP-D4 in C-PCM water, in PySCF, 4 runs (24 atoms): 489 to 1,004 s each on 8 vCPUs (AMD EPYC, Intel Xeon).", "relaxation of the lowest candidates by B3LYP-D4 in C-PCM water, in PySCF, 5 runs (24 atoms): 66 to 515 s each on 8 vCPUs (AMD EPYC).", "vibrations by B3LYP-D4 in C-PCM water, in PySCF, 8 runs (24 atoms): 283 to 731 s each on 16 vCPUs (AMD EPYC, Intel Xeon).", "def2-TZVPD single points in PySCF, in four functionals in SMD water, and in ωB97M-V also in C-PCM and a vacuum, 14 runs (5 to 24 atoms): 28 to 810 s each on 4 vCPUs (AMD EPYC).", "search by a learned potential (OrbMol-v2) plus a model of solvation, 3 runs (11 to 13 atoms): 46 to 217 s each on 16 vCPUs (AMD EPYC).", "relaxation of the lowest candidates by B3LYP-D4 in C-PCM water, in PySCF, 5 runs (5 to 13 atoms): 15 to 147 s each on 4 vCPUs (AMD EPYC).", "vibrations by B3LYP-D4 in C-PCM water, in PySCF, 5 runs (5 to 13 atoms): 13 to 181 s each on 4 vCPUs (AMD EPYC).", "search by a learned potential (OrbMol-v2) plus a model of solvation, 2 runs (5 atoms): 16 to 72 s each on 4 vCPUs (AMD EPYC)."]}